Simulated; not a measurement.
{"formula": "AgAl3", "space_group": "P2/c", "property": "optical response and colour of a metal", "method": {"name": "r²SCAN", "program": "dft", "known_error": "In our tests on 21 metals, its reflectance near 633 nm missed the measured one by 4 percentage points in the median, but by 19 to 28 in copper, TiN and AuAl₂, and in an earlier test by 38 in VN."}, "notes": ["The spectrum is that of independent particles, without local fields or spin–orbit coupling. The free electrons' damping isn't calculated, but taken as 0.1 eV. The transitions between bands are smeared by 0.1 eV, and their lifetimes, which would smooth peaks and dips, are left out.", "A reflectance is a flat surface's at normal incidence, and the colour is that of its mirror reflection in daylight. They and ε are means over polarisations. The film is free-standing and has that mean ε, and the sunlight is AM1.5G. The sphere is far smaller than the wavelength, and a value for a range is a mean over photon energy. The dip is the lowest clear local minimum from 390 to 750 nm, and its place is only rough.", "r²SCAN puts the filled d bands of Ag too high, so any transitions from them begin too low, in a true metal by some tenths of an eV.", "The lowest plasmon is taken as the first energy at which ε₁ rises through zero with an ε₂ under 2, or under 5 if that zero is sharp. The strongest peak of energy loss can lie far higher. Over 8 eV ε₁ often grazes zero, so the plasmon can be many eV wide, and another zero could have counted. Its energy hasn't been tested against measurement."], "structure": {"cell": {"a": 4.918, "b": 5.76, "c": 4.911, "beta": 109.87}, "sites": [["Ag", "2e", 0, 0.1359, 0.25], ["Al", "2e", 0, 0.6286, 0.25], ["Al", "2f", 0.5, 0.3776, 0.25], ["Al", "2f", 0.5, 0.8744, 0.25]], "relaxed_in": "r²SCAN", "starting_structure": "a calculated one from the Alexandria database"}, "values": {"unscreened_plasma_energy_of_free_electrons_eV": 8.69, "least_unscreened_plasma_energy_over_polarisations_eV": 8.39, "polarisation_of_plasmon_and_onset": "none, as they are those of the mean ε", "lowest_plasmon_eV": 15.18, "interband_onset_eV": null, "reflectance_percent": {"450 nm": 77, "550 nm": 79, "633 nm": 79, "650 nm": 79}, "permittivity_at_633_nm": {"ε1": -28, "ε2": 27}, "dip_in_reflectance": {"wavelength_nm": 450, "reflectance_percent": 77}, "interband_ε2": {"0.5 eV": 146, "0.75 eV": 86, "1 eV": 51, "1.25 eV": 35, "1.5 eV": 29, "2 eV": 26, "3 eV": 14, "5 eV": 2.5}, "plasmonic_quality_−ε1/ε2_at_633_nm": 1.0, "colour_CIELAB": {"L*": 91, "a*": -1, "b*": 1, "C*": 2}, "sunlight_absorbed_by_an_opaque_piece_percent": 17, "daylight_through_a_10_nm_film_percent": 13, "width_of_hyperbolic_range_eV": 0.0, "absorption_of_a_small_sphere_in_water_um2_per_um3": {"400 to 700 nm": 7.1, "700 to 1350 nm": 1.6}, "mean_interband_ε2_from_800_to_2500_nm": 63}, "ground_state": {"method": "r²SCAN", "program": "dft", "energy_above_hull_meV_per_atom": 50, "magnetic_order": "none"}, "notes_on_the_results": {"notes": ["The free electrons' plasma energy is 8.69 eV (9.1 at 33° from c, 8.5 at 52° from a and 8.4 along b). With the transitions between bands, the lowest plasmon lies at 15.18 eV, where the mean ε₁ rises through zero and ε₂, with the free electrons' part, is 0.44.", "The mean ε₂ of the transitions between bands is already over 1 at 0.3 eV, the lowest energy that is looked at, so no onset is given. A clear window, in which it stays under 1 just above the plasmon, is looked for only where the plasmon lies under 5 eV.", "At 633 nm, depending on the polarisation, the reflectance runs from 77 to 80%, a contrast of 3 points.", "The absorption of a small sphere of it in water has no strong, clear peak between 0.5 and 5 eV, but rises to 83 μm² per μm³ by 5 eV. The sphere's plasmon needs ε₁ near −3.5 and a small ε₂.", "The remaining notes are on the crystal's structure and ground state.", "Another structure of this formula, one from Alexandria in space group Pmmn, lies 44 meV per atom below the crystal."]}, "run_times": {"this_property": ["r²SCAN single point with independent-particle optics (8 atoms, 480 k-points, 240-point k-mesh for the optics, 71 bands, k·p interpolation between the k-points): 69 s on 4 vCPUs (Intel Xeon)."]}}